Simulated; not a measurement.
{"material": "amorphous Si₀.₉Zn₀.₁O₁.₉ on 4H-SiC", "family": "amorphous insulators on GaN and silicon carbide", "design": {"channel": "4H-SiC", "host": "Si", "guest": "Zn", "share": 0.1, "nitrogen": 0}, "what": "one periodic stack of amorphous Si₀.₉Zn₀.₁O₁.₉ and 4H-SiC(0001), with two interfaces", "formula": "Zn4C120H24O84Si154", "method": "Quenched from the melt with the learned potential PET-MAD, and partly relaxed in r²SCAN with the channel's inner planes held. The barriers use this stack's line-up, HSE06 edges for the channel, and dielectric-dependent PBE0 edges for the vibrating glass. The channel is two mirrored halves, whose backs are capped with hydrogen and face each other across a gap.", "check_against_measurements": {"summary": "Barriers for holes were compared with 18 photoemission values from three groups, mostly of simple oxides on GaN. A change of insulator within one group's values was 0.63 eV off, against 1.03 eV for predicting no change, but among the metal oxides alone it was hardly better than predicting no change. Barriers for electrons failed the same check (1.6 eV off, no better than no change), and oxynitrides, the interface's own dipole and the other properties are unchecked.", "properties": {"barrier for holes": {"bar": "missed, with an error in a change of 0.63 eV, where 0.5 was allowed and predicting no change gives 1.03", "least_change_taken_as_resolved": "0.65 eV"}}, "failed": {"barrier for electrons": "an error in a change of 1.63 eV, against a bar of 0.50 and 1.60 for predicting no change"}}, "known_limit": "Against 12 measured cases on GaN and SiC, ten of this method's conduction edges were within about 0.8 eV, as often high as low. MgO's was about 3 eV too low, and that of an oxide of Al and Ti 1.5 eV too high. So a change in the barrier for electrons between insulators was no better than predicting none.", "caveats": ["By our own rule, a cell is partly crystallised if its cations' strongest Bragg peak is over half a perfect crystal's. Glassy ones have 0.15 to 0.4 of it, and some lie between.", "The hybrid's gaps of these glasses can miss those of real films by about 2 eV either way. Silica's is 9.9 eV against a measured 8.9 (Afanas'ev and Stesmans, 2000), and MgO's barriers on GaN are 2.3 eV for holes and 0.1 for electrons, against a measured 1.2 and 2.8 (Supardan and colleagues, 2019)."], "against_photoemission": "This very pair wasn't compared. In the check's SiO₂ on 4H-SiC, the insulator's conduction edge over the channel's valence edge is 0.13 eV above one group's measured value, and the barrier for holes is 0.88 eV above one group's measured value. This design may miss by another amount.", "quench_ps": 13.8, "partly_crystallised": false, "strongest_bragg_peak_of_the_cations": 0.228, "barriers_ev": {"electrons": 2.402, "holes": 3.358}, "r2scan_gap_at_one_k_point_ev": 0.17, "largest_force_left_ev_angstrom": 0.085, "structure_from_learned_potential": {"lattice_angstrom": [[9.228, 5.328, 0.0], [-9.228, 5.328, 0.0], [0.0, 0.0, 45.893]], "sites_fractional": [["Si", 0.9861, 0.4918, 0.5973], ["Si", 0.1683, 0.8344, 0.5976], ["Si", 0.9986, 0.0005, 0.5984], ["Si", 0.1682, 0.3403, 0.599], ["Si", 0.3298, 0.669, 0.5984], ["Si", 0.3366, 0.1698, 0.5958], ["Si", 0.4934, 0.495, 0.5946], ["Si", 0.6637, 0.8327, 0.589], ["Si", 0.4993, 0.0041, 0.5964], ["Si", 0.6577, 0.3336, 0.5962], ["Si", 0.8296, 0.6643, 0.5975], ["Si", 0.8335, 0.1654, 0.5982], ["C", 0.1603, 0.6626, 0.5847], ["C", 0.3319, 0.9995, 0.5825], ["C", 0.1645, 0.1689, 0.585], ["C", 0.3307, 0.5047, 0.5835], ["C", 0.4971, 0.834, 0.5832], ["C", 0.4968, 0.3338, 0.5801], ["C", 0.6643, 0.666, 0.5832], ["C", 0.8322, 0.9994, 0.5832], ["C", 0.6681, 0.1682, 0.5844], ["C", 0.8272, 0.5, 0.5826], ["C", 0.9991, 0.8336, 0.5853], ["C", 0.9981, 0.3313, 0.584], ["Si", 0.1651, 0.6653, 0.5429], ["Si", 0.333, 0.0002, 0.542], ["Si", 0.1664, 0.1675, 0.543], ["Si", 0.3317, 0.5003, 0.5424], ["Si", 0.4987, 0.8331, 0.5414], ["Si", 0.4994, 0.333, 0.5409], ["Si", 0.6666, 0.6658, 0.5413], ["Si", 0.834, 0.0008, 0.5415], ["Si", 0.6671, 0.1674, 0.5426], ["Si", 0.8324, 0.5002, 0.5421], ["Si", 0.0007, 0.8336, 0.543], ["Si", 0.9998, 0.3331, 0.5427], ["C", 0.1667, 0.5, 0.5287], ["C", 0.3333, 0.8333, 0.5287], ["C", 0.1667, 1.0, 0.5287], ["C", 0.3333, 0.3333, 0.5287], ["C", 0.5, 0.6667, 0.5287], ["C", 0.5, 0.1667, 0.5287], ["C", 0.6667, 0.5, 0.5287], ["C", 0.8333, 0.8333, 0.5287], ["C", 0.6667, 1.0, 0.5287], ["C", 0.8333, 0.3333, 0.5287], ["C", 0.0, 0.6667, 0.5287], ["C", 0.0, 0.1667, 0.5287], ["Si", 0.1667, 0.5, 0.4874], ["Si", 0.3333, 0.8333, 0.4874], ["Si", 0.1667, 1.0, 0.4874], ["Si", 0.3333, 0.3333, 0.4874], ["Si", 0.5, 0.6667, 0.4874], ["Si", 0.5, 0.1667, 0.4874], ["Si", 0.6667, 0.5, 0.4874], ["Si", 0.8333, 0.8333, 0.4874], ["Si", 0.6667, 1.0, 0.4874], ["Si", 0.8333, 0.3333, 0.4874], ["Si", 0.0, 0.6667, 0.4874], ["Si", 0.0, 0.1667, 0.4874], ["C", 0.1667, 0.6667, 0.4737], ["C", 0.3333, 0.0, 0.4737], ["C", 0.1667, 0.1667, 0.4737], ["C", 0.3333, 0.5, 0.4737], ["C", 0.5, 0.8333, 0.4737], ["C", 0.5, 0.3333, 0.4737], ["C", 0.6667, 0.6667, 0.4737], ["C", 0.8333, 0.0, 0.4737], ["C", 0.6667, 0.1667, 0.4737], ["C", 0.8333, 0.5, 0.4737], ["C", 0.0, 0.8333, 0.4737], ["C", 0.0, 0.3333, 0.4737], ["Si", 0.1667, 0.6667, 0.4325], ["Si", 0.3333, 0.0, 0.4325], ["Si", 0.1667, 0.1667, 0.4325], ["Si", 0.3333, 0.5, 0.4325], ["Si", 0.5, 0.8333, 0.4325], ["Si", 0.5, 0.3333, 0.4325], ["Si", 0.6667, 0.6667, 0.4325], ["Si", 0.8333, 0.0, 0.4325], ["Si", 0.6667, 0.1667, 0.4325], ["Si", 0.8333, 0.5, 0.4325], ["Si", 0.0, 0.8333, 0.4325], ["Si", 0.0, 0.3333, 0.4325], ["C", 1.0, 0.5, 0.4189], ["C", 0.1667, 0.8333, 0.4189], ["C", 0.0, 0.0, 0.4189], ["C", 0.1667, 0.3333, 0.4189], ["C", 0.3333, 0.6667, 0.4189], ["C", 0.3333, 0.1667, 0.4189], ["C", 0.5, 0.5, 0.4189], ["C", 0.6667, 0.8333, 0.4189], ["C", 0.5, 1.0, 0.4189], ["C", 0.6667, 0.3333, 0.4189], ["C", 0.8333, 0.6667, 0.4189], ["C", 0.8333, 0.1667, 0.4189], ["Si", 1.0, 0.5, 0.3777], ["Si", 0.1667, 0.8333, 0.3777], ["Si", 0.0, 0.0, 0.3777], ["Si", 0.1667, 0.3333, 0.3777], ["Si", 0.3333, 0.6667, 0.3777], ["Si", 0.3333, 0.1667, 0.3777], ["Si", 0.5, 0.5, 0.3777], ["Si", 0.6667, 0.8333, 0.3777], ["Si", 0.5, 1.0, 0.3777], ["Si", 0.6667, 0.3333, 0.3777], ["Si", 0.8333, 0.6667, 0.3777], ["Si", 0.8333, 0.1667, 0.3777], ["C", 0.1667, 0.6667, 0.3639], ["C", 0.3333, 0.0, 0.3639], ["C", 0.1667, 0.1667, 0.3639], ["C", 0.3333, 0.5, 0.3639], ["C", 0.5, 0.8333, 0.3639], ["C", 0.5, 0.3333, 0.3639], ["C", 0.6667, 0.6667, 0.3639], ["C", 0.8333, 0.0, 0.3639], ["C", 0.6667, 0.1667, 0.3639], ["C", 0.8333, 0.5, 0.3639], ["C", 0.0, 0.8333, 0.3639], ["C", 0.0, 0.3333, 0.3639], ["H", 0.1667, 0.6667, 0.3406], ["H", 0.3333, 0.0, 0.3406], ["H", 0.1667, 0.1667, 0.3406], ["H", 0.3333, 0.5, 0.3406], ["H", 0.5, 0.8333, 0.3406], ["H", 0.5, 0.3333, 0.3406], ["H", 0.6667, 0.6667, 0.3406], ["H", 0.8333, 0.0, 0.3406], ["H", 0.6667, 0.1667, 0.3406], ["H", 0.8333, 0.5, 0.3406], ["H", 0.0, 0.8333, 0.3406], ["H", 0.0, 0.3333, 0.3406], ["Si", 0.0034, 0.5008, 0.9992], ["Si", 0.1639, 0.842, 0.0008], ["Si", 0.0031, 0.008, 0.003], ["Si", 0.1675, 0.337, 0.0014], ["Si", 0.3264, 0.6688, 0.9964], ["Si", 0.3316, 0.1732, 0.0007], ["Si", 0.4979, 0.5022, 0.9993], ["Si", 0.6798, 0.8412, 0.9965], ["Si", 0.4948, 0.0007, 0.0002], ["Si", 0.6601, 0.3254, 0.9979], ["Si", 0.8379, 0.6656, 0.9994], ["Si", 0.8362, 0.1728, 0.0024], ["C", 0.1658, 0.6723, 0.0129], ["C", 0.3311, 0.0048, 0.0143], ["C", 0.1682, 0.1719, 0.0157], ["C", 0.3336, 0.5071, 0.0134], ["C", 0.5019, 0.8328, 0.0097], ["C", 0.5015, 0.337, 0.0136], ["C", 0.6694, 0.6691, 0.0111], ["C", 0.8334, 0.0037, 0.0146], ["C", 0.6641, 0.1652, 0.014], ["C", 0.8313, 0.4947, 0.0118], ["C", 0.9966, 0.8353, 0.0149], ["C", 0.003, 0.3381, 0.015], ["Si", 0.1668, 0.6675, 0.0544], ["Si", 0.3328, 0.001, 0.0551], ["Si", 0.1674, 0.1678, 0.0558], ["Si", 0.3335, 0.502, 0.0545], ["Si", 0.5005, 0.8324, 0.0533], ["Si", 0.5006, 0.3341, 0.0546], ["Si", 0.6671, 0.6673, 0.0538], ["Si", 0.8325, 1.0, 0.0553], ["Si", 0.6658, 0.1666, 0.0549], ["Si", 0.8325, 0.4984, 0.054], ["Si", 0.9993, 0.8332, 0.0554], ["Si", 0.0009, 0.3346, 0.0554], ["C", 0.1667, 0.5, 0.0685], ["C", 0.3333, 0.8333, 0.0685], ["C", 0.1667, 1.0, 0.0685], ["C", 0.3333, 0.3333, 0.0685], ["C", 0.5, 0.6667, 0.0685], ["C", 0.5, 0.1667, 0.0685], ["C", 0.6667, 0.5, 0.0685], ["C", 0.8333, 0.8333, 0.0685], ["C", 0.6667, 1.0, 0.0685], ["C", 0.8333, 0.3333, 0.0685], ["C", 0.0, 0.6667, 0.0685], ["C", 0.0, 0.1667, 0.0685], ["Si", 0.1667, 0.5, 0.1097], ["Si", 0.3333, 0.8333, 0.1097], ["Si", 0.1667, 1.0, 0.1097], ["Si", 0.3333, 0.3333, 0.1097], ["Si", 0.5, 0.6667, 0.1097], ["Si", 0.5, 0.1667, 0.1097], ["Si", 0.6667, 0.5, 0.1097], ["Si", 0.8333, 0.8333, 0.1097], ["Si", 0.6667, 1.0, 0.1097], ["Si", 0.8333, 0.3333, 0.1097], ["Si", 0.0, 0.6667, 0.1097], ["Si", 0.0, 0.1667, 0.1097], ["C", 0.1667, 0.6667, 0.1235], ["C", 0.3333, 0.0, 0.1235], ["C", 0.1667, 0.1667, 0.1235], ["C", 0.3333, 0.5, 0.1235], ["C", 0.5, 0.8333, 0.1235], ["C", 0.5, 0.3333, 0.1235], ["C", 0.6667, 0.6667, 0.1235], ["C", 0.8333, 0.0, 0.1235], ["C", 0.6667, 0.1667, 0.1235], ["C", 0.8333, 0.5, 0.1235], ["C", 0.0, 0.8333, 0.1235], ["C", 0.0, 0.3333, 0.1235], ["Si", 0.1667, 0.6667, 0.1646], ["Si", 0.3333, 0.0, 0.1646], ["Si", 0.1667, 0.1667, 0.1646], ["Si", 0.3333, 0.5, 0.1646], ["Si", 0.5, 0.8333, 0.1646], ["Si", 0.5, 0.3333, 0.1646], ["Si", 0.6667, 0.6667, 0.1646], ["Si", 0.8333, 0.0, 0.1646], ["Si", 0.6667, 0.1667, 0.1646], ["Si", 0.8333, 0.5, 0.1646], ["Si", 0.0, 0.8333, 0.1646], ["Si", 0.0, 0.3333, 0.1646], ["C", 1.0, 0.5, 0.1782], ["C", 0.1667, 0.8333, 0.1782], ["C", 0.0, 0.0, 0.1782], ["C", 0.1667, 0.3333, 0.1782], ["C", 0.3333, 0.6667, 0.1782], ["C", 0.3333, 0.1667, 0.1782], ["C", 0.5, 0.5, 0.1782], ["C", 0.6667, 0.8333, 0.1782], ["C", 0.5, 1.0, 0.1782], ["C", 0.6667, 0.3333, 0.1782], ["C", 0.8333, 0.6667, 0.1782], ["C", 0.8333, 0.1667, 0.1782], ["Si", 1.0, 0.5, 0.2195], ["Si", 0.1667, 0.8333, 0.2195], ["Si", 0.0, 0.0, 0.2195], ["Si", 0.1667, 0.3333, 0.2195], ["Si", 0.3333, 0.6667, 0.2195], ["Si", 0.3333, 0.1667, 0.2195], ["Si", 0.5, 0.5, 0.2195], ["Si", 0.6667, 0.8333, 0.2195], ["Si", 0.5, 1.0, 0.2195], ["Si", 0.6667, 0.3333, 0.2195], ["Si", 0.8333, 0.6667, 0.2195], ["Si", 0.8333, 0.1667, 0.2195], ["C", 0.1667, 0.6667, 0.2332], ["C", 0.3333, 0.0, 0.2332], ["C", 0.1667, 0.1667, 0.2332], ["C", 0.3333, 0.5, 0.2332], ["C", 0.5, 0.8333, 0.2332], ["C", 0.5, 0.3333, 0.2332], ["C", 0.6667, 0.6667, 0.2332], ["C", 0.8333, 0.0, 0.2332], ["C", 0.6667, 0.1667, 0.2332], ["C", 0.8333, 0.5, 0.2332], ["C", 0.0, 0.8333, 0.2332], ["C", 0.0, 0.3333, 0.2332], ["H", 0.1667, 0.6667, 0.2565], ["H", 0.3333, 0.0, 0.2565], ["H", 0.1667, 0.1667, 0.2565], ["H", 0.3333, 0.5, 0.2565], ["H", 0.5, 0.8333, 0.2565], ["H", 0.5, 0.3333, 0.2565], ["H", 0.6667, 0.6667, 0.2565], ["H", 0.8333, 0.0, 0.2565], ["H", 0.6667, 0.1667, 0.2565], ["H", 0.8333, 0.5, 0.2565], ["H", 0.0, 0.8333, 0.2565], ["H", 0.0, 0.3333, 0.2565], ["Si", 0.7744, 0.5976, 0.6658], ["O", 0.0149, 0.6147, 0.7456], ["O", 0.4547, 0.1406, 0.9166], ["O", 0.4728, 0.4253, 0.7193], ["Si", 0.7384, 0.2268, 0.7133], ["O", 0.1082, 0.4608, 0.7726], ["O", 0.4605, 0.1513, 0.8358], ["O", 0.8574, 0.1969, 0.9678], ["O", 0.7616, 0.7042, 0.8764], ["O", 0.787, 0.4719, 0.8761], ["O", 0.703, 0.2004, 0.8767], ["Si", 0.3434, 0.8513, 0.6471], ["O", 0.9704, 0.7066, 0.8464], ["O", 0.4335, 0.361, 0.8567], ["Si", 0.5467, 0.1367, 0.9424], ["O", 0.9837, 0.4012, 0.8657], ["Si", 0.1849, 0.0034, 0.7368], ["O", 0.1799, 0.3699, 0.634], ["Si", 0.4894, 0.3447, 0.6476], ["O", 0.8969, 0.0804, 0.9226], ["O", 0.1959, 0.8411, 0.6331], ["O", 0.6855, 0.9081, 0.8849], ["O", 0.2371, 0.4472, 0.855], ["Si", 0.4305, 0.0162, 0.7055], ["O", 0.7155, 0.8302, 0.7298], ["Si", 0.3244, 0.342, 0.951], ["O", 0.7045, 0.3396, 0.7322], ["O", 0.9777, 0.9993, 0.6337], ["O", 0.2467, 0.8908, 0.8318], ["O", 0.3261, 0.1986, 0.9656], ["Si", 0.4324, 0.5475, 0.7092], ["O", 0.351, 0.3069, 0.6712], ["Si", 0.8195, 0.996, 0.8196], ["O", 0.2458, 0.1693, 0.7247], ["O", 0.1486, 0.8583, 0.9657], ["Si", 0.7107, 0.8057, 0.6952], ["O", 0.0527, 0.9007, 0.7167], ["O", 0.068, 0.4526, 0.6756], ["O", 0.7669, 0.0379, 0.7894], ["Si", 0.6684, 0.7754, 0.8651], ["O", 0.1466, 0.9996, 0.7714], ["O", 0.5971, 0.0619, 0.7114], ["O", 0.5021, 0.6449, 0.8632], ["Si", 0.6691, 0.039, 0.8694], ["O", 0.1307, 0.2372, 0.7751], ["O", 0.4964, 0.9513, 0.8628], ["Si", 0.1213, 0.7245, 0.8351], ["O", 0.6399, 0.6835, 0.7785], ["O", 0.7941, 0.0906, 0.8436], ["O", 0.935, 0.456, 0.631], ["Si", 0.3801, 0.2671, 0.7037], ["O", 0.9776, 0.0207, 0.8122], ["Si", 0.8381, 0.3557, 0.8842], ["O", 0.2954, 0.6649, 0.9602], ["O", 0.845, 0.1467, 0.6334], ["Si", 0.0094, 0.7684, 0.9441], ["O", 0.4337, 0.5047, 0.8118], ["Si", 0.0166, 0.5456, 0.7756], ["Zn", 0.9768, 0.7044, 0.7162], ["Si", 0.402, 0.4887, 0.8495], ["O", 0.473, 0.4842, 0.9639], ["O", 0.6209, 0.4594, 0.6711], ["O", 0.3208, 0.9703, 0.7329], ["O", 0.7819, 0.291, 0.6799], ["Si", 0.1472, 0.5941, 0.9394], ["O", 0.0111, 0.0268, 0.9681], ["Si", 0.3373, 0.1912, 0.8455], ["O", 0.8133, 0.6594, 0.6326], ["O", 0.4917, 0.9471, 0.8088], ["O", 0.0893, 0.6524, 0.8032], ["O", 0.4865, 0.4786, 0.629], ["Si", 0.8304, 0.181, 0.9336], ["O", 0.5434, 0.6819, 0.6878], ["Si", 0.6048, 0.014, 0.7829], ["O", 0.6377, 0.2887, 0.9626], ["Zn", 0.3023, 0.1624, 0.905], ["O", 0.7021, 0.5627, 0.8268], ["O", 0.951, 0.8604, 0.9255], ["O", 0.8477, 0.4197, 0.7835], ["O", 0.8667, 0.6671, 0.9642], ["O", 0.7773, 0.9493, 0.6747], ["Si", 0.1268, 0.1061, 0.7937], ["O", 0.0409, 0.1952, 0.6756], ["Si", 0.9118, 0.0734, 0.6561], ["O", 0.9078, 0.5746, 0.6777], ["Si", 0.8054, 0.6066, 0.8566], ["O", 0.2626, 0.1953, 0.8148], ["O", 0.5972, 0.4142, 0.7788], ["O", 0.3649, 0.1869, 0.6299], ["Si", 0.4198, 0.9842, 0.8359], ["O", 0.5417, 0.8775, 0.7608], ["Zn", 0.9897, 0.263, 0.7563], ["O", 0.1834, 0.3423, 0.966], ["O", 0.1828, 0.5335, 0.9092], ["Si", 0.1564, 0.3675, 0.6698], ["Si", 0.1509, 0.5116, 0.8742], ["O", 0.3393, 0.7036, 0.6338], ["O", 0.8643, 0.2086, 0.727], ["Si", 0.888, 0.9519, 0.9433], ["Si", 0.9173, 0.433, 0.6662], ["O", 0.074, 0.686, 0.9246], ["O", 0.8048, 0.7284, 0.6876], ["O", 0.1911, 0.6619, 0.8581], ["O", 0.4525, 0.1702, 0.6937], ["O", 0.2218, 0.0907, 0.8686], ["O", 0.6596, 0.0908, 0.9281], ["O", 0.8862, 0.3354, 0.917], ["O", 0.4862, 0.9851, 0.6316], ["O", 0.3086, 0.3327, 0.9172], ["O", 0.2764, 0.4657, 0.6941], ["O", 0.7309, 0.8626, 0.9612], ["Si", 0.6018, 0.5431, 0.7989], ["Si", 0.5855, 0.7566, 0.7538], ["O", 0.7175, 0.8315, 0.8315], ["O", 0.0222, 0.4984, 0.9638], ["O", 0.6295, 0.3312, 0.6304], ["O", 0.4352, 0.6243, 0.7402], ["Zn", 0.255, 0.4355, 0.789], ["Si", 0.691, 0.3381, 0.7677], ["O", 0.6134, 0.1645, 0.7742], ["O", 0.4681, 0.0042, 0.9657], ["O", 0.3589, 0.8835, 0.6814]]}, "structure_after_r2scan": {"lattice_angstrom": [[9.228, 5.328, 0.0], [-9.228, 5.328, 0.0], [0.0, 0.0, 45.893]], "sites_fractional": [["Si", 0.9895, 0.4907, 0.5974], ["Si", 0.1704, 0.833, 0.598], ["Si", 0.0001, 0.998, 0.5983], ["Si", 0.1706, 0.3379, 0.5993], ["Si", 0.3316, 0.6669, 0.5983], ["Si", 0.3385, 0.1679, 0.5959], ["Si", 0.4963, 0.494, 0.595], ["Si", 0.6654, 0.8315, 0.5893], ["Si", 0.5009, 0.0024, 0.5965], ["Si", 0.6607, 0.3314, 0.596], ["Si", 0.8327, 0.6626, 0.5977], ["Si", 0.8355, 0.1633, 0.5983], ["C", 0.162, 0.6613, 0.5847], ["C", 0.3332, 0.9981, 0.5826], ["C", 0.1663, 0.167, 0.5852], ["C", 0.333, 0.5027, 0.5838], ["C", 0.4986, 0.8326, 0.5831], ["C", 0.499, 0.3327, 0.5803], ["C", 0.6666, 0.6648, 0.5835], ["C", 0.8341, 0.9979, 0.5831], ["C", 0.6699, 0.1662, 0.5844], ["C", 0.8299, 0.4982, 0.5828], ["C", 0.0011, 0.8319, 0.5853], ["C", 0.0005, 0.3301, 0.5843], ["Si", 0.1652, 0.6649, 0.543], ["Si", 0.3332, 1.0, 0.5421], ["Si", 0.1667, 0.1671, 0.5431], ["Si", 0.3321, 0.5, 0.5425], ["Si", 0.499, 0.8329, 0.5414], ["Si", 0.4996, 0.3329, 0.541], ["Si", 0.6668, 0.6657, 0.5414], ["Si", 0.8341, 0.0005, 0.5415], ["Si", 0.6675, 0.167, 0.5427], ["Si", 0.8329, 0.4999, 0.5422], ["Si", 0.0011, 0.8332, 0.543], ["Si", 0.0002, 0.3328, 0.5429], ["C", 0.1667, 0.5, 0.5287], ["C", 0.3333, 0.8333, 0.5287], ["C", 0.1667, 1.0, 0.5287], ["C", 0.3333, 0.3333, 0.5287], ["C", 0.5, 0.6667, 0.5287], ["C", 0.5, 0.1667, 0.5287], ["C", 0.6667, 0.5, 0.5287], ["C", 0.8333, 0.8333, 0.5287], ["C", 0.6667, 1.0, 0.5287], ["C", 0.8333, 0.3333, 0.5287], ["C", 0.0, 0.6667, 0.5287], ["C", 0.0, 0.1667, 0.5287], ["Si", 0.1667, 0.5, 0.4874], ["Si", 0.3333, 0.8333, 0.4874], ["Si", 0.1667, 1.0, 0.4874], ["Si", 0.3333, 0.3333, 0.4874], ["Si", 0.5, 0.6667, 0.4874], ["Si", 0.5, 0.1667, 0.4874], ["Si", 0.6667, 0.5, 0.4874], ["Si", 0.8333, 0.8333, 0.4874], ["Si", 0.6667, 1.0, 0.4874], ["Si", 0.8333, 0.3333, 0.4874], ["Si", 0.0, 0.6667, 0.4874], ["Si", 0.0, 0.1667, 0.4874], ["C", 0.1667, 0.6667, 0.4737], ["C", 0.3333, 0.0, 0.4737], ["C", 0.1667, 0.1667, 0.4737], ["C", 0.3333, 0.5, 0.4737], ["C", 0.5, 0.8333, 0.4737], ["C", 0.5, 0.3333, 0.4737], ["C", 0.6667, 0.6667, 0.4737], ["C", 0.8333, 0.0, 0.4737], ["C", 0.6667, 0.1667, 0.4737], ["C", 0.8333, 0.5, 0.4737], ["C", 0.0, 0.8333, 0.4737], ["C", 0.0, 0.3333, 0.4737], ["Si", 0.1667, 0.6667, 0.4325], ["Si", 0.3333, 0.0, 0.4325], ["Si", 0.1667, 0.1667, 0.4325], ["Si", 0.3333, 0.5, 0.4325], ["Si", 0.5, 0.8333, 0.4325], ["Si", 0.5, 0.3333, 0.4325], ["Si", 0.6667, 0.6667, 0.4325], ["Si", 0.8333, 0.0, 0.4325], ["Si", 0.6667, 0.1667, 0.4325], ["Si", 0.8333, 0.5, 0.4325], ["Si", 0.0, 0.8333, 0.4325], ["Si", 0.0, 0.3333, 0.4325], ["C", 1.0, 0.5, 0.4189], ["C", 0.1667, 0.8333, 0.4189], ["C", 0.0, 0.0, 0.4189], ["C", 0.1667, 0.3333, 0.4189], ["C", 0.3333, 0.6667, 0.4189], ["C", 0.3333, 0.1667, 0.4189], ["C", 0.5, 0.5, 0.4189], ["C", 0.6667, 0.8333, 0.4189], ["C", 0.5, 1.0, 0.4189], ["C", 0.6667, 0.3333, 0.4189], ["C", 0.8333, 0.6667, 0.4189], ["C", 0.8333, 0.1667, 0.4189], ["Si", 1.0, 0.5, 0.3777], ["Si", 0.1667, 0.8333, 0.3777], ["Si", 0.0, 0.0, 0.3777], ["Si", 0.1667, 0.3333, 0.3777], ["Si", 0.3333, 0.6667, 0.3777], ["Si", 0.3333, 0.1667, 0.3777], ["Si", 0.5, 0.5, 0.3777], ["Si", 0.6667, 0.8333, 0.3777], ["Si", 0.5, 1.0, 0.3777], ["Si", 0.6667, 0.3333, 0.3777], ["Si", 0.8333, 0.6667, 0.3777], ["Si", 0.8333, 0.1667, 0.3777], ["C", 0.1667, 0.6667, 0.3639], ["C", 0.3333, 0.0, 0.3639], ["C", 0.1667, 0.1667, 0.3639], ["C", 0.3333, 0.5, 0.3639], ["C", 0.5, 0.8333, 0.3639], ["C", 0.5, 0.3333, 0.3639], ["C", 0.6667, 0.6667, 0.3639], ["C", 0.8333, 0.0, 0.3639], ["C", 0.6667, 0.1667, 0.3639], ["C", 0.8333, 0.5, 0.3639], ["C", 0.0, 0.8333, 0.3639], ["C", 0.0, 0.3333, 0.3639], ["H", 0.1667, 0.6667, 0.3406], ["H", 0.3333, 0.0, 0.3406], ["H", 0.1667, 0.1667, 0.3406], ["H", 0.3333, 0.5, 0.3406], ["H", 0.5, 0.8333, 0.3406], ["H", 0.5, 0.3333, 0.3406], ["H", 0.6667, 0.6667, 0.3406], ["H", 0.8333, 0.0, 0.3406], ["H", 0.6667, 0.1667, 0.3406], ["H", 0.8333, 0.5, 0.3406], ["H", 0.0, 0.8333, 0.3406], ["H", 0.0, 0.3333, 0.3406], ["Si", 0.0038, 0.4987, 0.9999], ["Si", 0.1638, 0.839, 0.0011], ["Si", 0.0029, 0.0052, 0.0032], ["Si", 0.1676, 0.3346, 0.0015], ["Si", 0.3272, 0.6672, 0.9971], ["Si", 0.3319, 0.1706, 0.0009], ["Si", 0.4976, 0.4994, 0.9995], ["Si", 0.6797, 0.8386, 0.997], ["Si", 0.4948, 0.9997, 0.0003], ["Si", 0.6616, 0.3246, 0.9985], ["Si", 0.8382, 0.6636, 0.9998], ["Si", 0.8371, 0.1705, 0.0027], ["C", 0.1662, 0.6706, 0.0134], ["C", 0.3309, 0.0023, 0.0144], ["C", 0.168, 0.1695, 0.0157], ["C", 0.3339, 0.5053, 0.0135], ["C", 0.5025, 0.8321, 0.0098], ["C", 0.5019, 0.3351, 0.0138], ["C", 0.6691, 0.6666, 0.0112], ["C", 0.8337, 0.0018, 0.0148], ["C", 0.6651, 0.1635, 0.0141], ["C", 0.8319, 0.4936, 0.0122], ["C", 0.997, 0.8336, 0.0151], ["C", 0.0033, 0.3361, 0.0152], ["Si", 0.1667, 0.6672, 0.0545], ["Si", 0.3325, 0.0006, 0.0551], ["Si", 0.1672, 0.1673, 0.0557], ["Si", 0.3334, 0.5016, 0.0545], ["Si", 0.5007, 0.8324, 0.0533], ["Si", 0.5007, 0.3337, 0.0546], ["Si", 0.667, 0.6667, 0.0538], ["Si", 0.8325, 0.9996, 0.0553], ["Si", 0.666, 0.1661, 0.0549], ["Si", 0.8326, 0.4981, 0.0541], ["Si", 0.9993, 0.833, 0.0554], ["Si", 0.0011, 0.3343, 0.0555], ["C", 0.1667, 0.5, 0.0685], ["C", 0.3333, 0.8333, 0.0685], ["C", 0.1667, 1.0, 0.0685], ["C", 0.3333, 0.3333, 0.0685], ["C", 0.5, 0.6667, 0.0685], ["C", 0.5, 0.1667, 0.0685], ["C", 0.6667, 0.5, 0.0685], ["C", 0.8333, 0.8333, 0.0685], ["C", 0.6667, 1.0, 0.0685], ["C", 0.8333, 0.3333, 0.0685], ["C", 0.0, 0.6667, 0.0685], ["C", 0.0, 0.1667, 0.0685], ["Si", 0.1667, 0.5, 0.1097], ["Si", 0.3333, 0.8333, 0.1097], ["Si", 0.1667, 1.0, 0.1097], ["Si", 0.3333, 0.3333, 0.1097], ["Si", 0.5, 0.6667, 0.1097], ["Si", 0.5, 0.1667, 0.1097], ["Si", 0.6667, 0.5, 0.1097], ["Si", 0.8333, 0.8333, 0.1097], ["Si", 0.6667, 1.0, 0.1097], ["Si", 0.8333, 0.3333, 0.1097], ["Si", 0.0, 0.6667, 0.1097], ["Si", 0.0, 0.1667, 0.1097], ["C", 0.1667, 0.6667, 0.1235], ["C", 0.3333, 0.0, 0.1235], ["C", 0.1667, 0.1667, 0.1235], ["C", 0.3333, 0.5, 0.1235], ["C", 0.5, 0.8333, 0.1235], ["C", 0.5, 0.3333, 0.1235], ["C", 0.6667, 0.6667, 0.1235], ["C", 0.8333, 0.0, 0.1235], ["C", 0.6667, 0.1667, 0.1235], ["C", 0.8333, 0.5, 0.1235], ["C", 0.0, 0.8333, 0.1235], ["C", 0.0, 0.3333, 0.1235], ["Si", 0.1667, 0.6667, 0.1646], ["Si", 0.3333, 0.0, 0.1646], ["Si", 0.1667, 0.1667, 0.1646], ["Si", 0.3333, 0.5, 0.1646], ["Si", 0.5, 0.8333, 0.1646], ["Si", 0.5, 0.3333, 0.1646], ["Si", 0.6667, 0.6667, 0.1646], ["Si", 0.8333, 0.0, 0.1646], ["Si", 0.6667, 0.1667, 0.1646], ["Si", 0.8333, 0.5, 0.1646], ["Si", 0.0, 0.8333, 0.1646], ["Si", 0.0, 0.3333, 0.1646], ["C", 1.0, 0.5, 0.1782], ["C", 0.1667, 0.8333, 0.1782], ["C", 0.0, 0.0, 0.1782], ["C", 0.1667, 0.3333, 0.1782], ["C", 0.3333, 0.6667, 0.1782], ["C", 0.3333, 0.1667, 0.1782], ["C", 0.5, 0.5, 0.1782], ["C", 0.6667, 0.8333, 0.1782], ["C", 0.5, 1.0, 0.1782], ["C", 0.6667, 0.3333, 0.1782], ["C", 0.8333, 0.6667, 0.1782], ["C", 0.8333, 0.1667, 0.1782], ["Si", 1.0, 0.5, 0.2195], ["Si", 0.1667, 0.8333, 0.2195], ["Si", 0.0, 0.0, 0.2195], ["Si", 0.1667, 0.3333, 0.2195], ["Si", 0.3333, 0.6667, 0.2195], ["Si", 0.3333, 0.1667, 0.2195], ["Si", 0.5, 0.5, 0.2195], ["Si", 0.6667, 0.8333, 0.2195], ["Si", 0.5, 1.0, 0.2195], ["Si", 0.6667, 0.3333, 0.2195], ["Si", 0.8333, 0.6667, 0.2195], ["Si", 0.8333, 0.1667, 0.2195], ["C", 0.1667, 0.6667, 0.2332], ["C", 0.3333, 0.0, 0.2332], ["C", 0.1667, 0.1667, 0.2332], ["C", 0.3333, 0.5, 0.2332], ["C", 0.5, 0.8333, 0.2332], ["C", 0.5, 0.3333, 0.2332], ["C", 0.6667, 0.6667, 0.2332], ["C", 0.8333, 0.0, 0.2332], ["C", 0.6667, 0.1667, 0.2332], ["C", 0.8333, 0.5, 0.2332], ["C", 0.0, 0.8333, 0.2332], ["C", 0.0, 0.3333, 0.2332], ["H", 0.1667, 0.6667, 0.2565], ["H", 0.3333, 0.0, 0.2565], ["H", 0.1667, 0.1667, 0.2565], ["H", 0.3333, 0.5, 0.2565], ["H", 0.5, 0.8333, 0.2565], ["H", 0.5, 0.3333, 0.2565], ["H", 0.6667, 0.6667, 0.2565], ["H", 0.8333, 0.0, 0.2565], ["H", 0.6667, 0.1667, 0.2565], ["H", 0.8333, 0.5, 0.2565], ["H", 0.0, 0.8333, 0.2565], ["H", 0.0, 0.3333, 0.2565], ["Si", 0.7843, 0.5933, 0.6659], ["O", 0.0084, 0.6225, 0.7512], ["O", 0.466, 0.1483, 0.9164], ["O", 0.4855, 0.414, 0.7194], ["Si", 0.7531, 0.2114, 0.7126], ["O", 0.1327, 0.4646, 0.7644], ["O", 0.4786, 0.1344, 0.836], ["O", 0.863, 0.1926, 0.9682], ["O", 0.7801, 0.6858, 0.8752], ["O", 0.8019, 0.4522, 0.8737], ["O", 0.7241, 0.18, 0.8775], ["Si", 0.3465, 0.8471, 0.6469], ["O", 0.9871, 0.689, 0.8444], ["O", 0.4512, 0.35, 0.8544], ["Si", 0.5516, 0.1386, 0.9428], ["O", 0.0025, 0.3815, 0.8671], ["Si", 0.1995, 0.9931, 0.7354], ["O", 0.1859, 0.3648, 0.6346], ["Si", 0.4983, 0.3425, 0.6472], ["O", 0.8954, 0.0718, 0.9227], ["O", 0.1992, 0.8389, 0.6335], ["O", 0.7079, 0.8935, 0.8826], ["O", 0.2589, 0.439, 0.857], ["Si", 0.444, 0.0072, 0.7052], ["O", 0.7262, 0.8189, 0.7299], ["Si", 0.3246, 0.3371, 0.9511], ["O", 0.7231, 0.3243, 0.732], ["O", 0.9794, 0.9933, 0.6337], ["O", 0.2638, 0.8706, 0.831], ["O", 0.3269, 0.195, 0.9658], ["Si", 0.4403, 0.5331, 0.7097], ["O", 0.3633, 0.3003, 0.6714], ["Si", 0.8399, 0.9857, 0.8175], ["O", 0.259, 0.1593, 0.7237], ["O", 0.1479, 0.8518, 0.9659], ["Si", 0.7173, 0.7983, 0.6952], ["O", 0.076, 0.8893, 0.7136], ["O", 0.0778, 0.4496, 0.6765], ["O", 0.7796, 0.0143, 0.7868], ["Si", 0.6932, 0.7617, 0.8629], ["O", 0.1534, 0.9909, 0.7692], ["O", 0.6095, 0.0476, 0.7105], ["O", 0.5262, 0.6351, 0.8595], ["Si", 0.6859, 0.0212, 0.8676], ["O", 0.1597, 0.2426, 0.7736], ["O", 0.5113, 0.9345, 0.863], ["Si", 0.1396, 0.7042, 0.8353], ["O", 0.6587, 0.669, 0.7777], ["O", 0.8026, 0.0756, 0.8404], ["O", 0.9446, 0.4558, 0.6315], ["Si", 0.3942, 0.257, 0.7032], ["O", 0.0046, 0.0298, 0.8112], ["Si", 0.8538, 0.3397, 0.884], ["O", 0.297, 0.6633, 0.961], ["O", 0.8482, 0.1424, 0.6335], ["Si", 0.0097, 0.761, 0.9442], ["O", 0.4492, 0.4903, 0.8093], ["Si", 0.0326, 0.5321, 0.7754], ["Zn", 0.9913, 0.6928, 0.7166], ["Si", 0.4181, 0.4771, 0.8472], ["O", 0.4719, 0.4796, 0.9641], ["O", 0.6304, 0.4555, 0.6712], ["O", 0.3395, 0.9652, 0.7334], ["O", 0.795, 0.2813, 0.6796], ["Si", 0.15, 0.5887, 0.9402], ["O", 0.0103, 0.0202, 0.9681], ["Si", 0.3566, 0.1789, 0.8438], ["O", 0.823, 0.6557, 0.6329], ["O", 0.5126, 0.9317, 0.8092], ["O", 0.1124, 0.6172, 0.805], ["O", 0.4938, 0.4776, 0.6296], ["Si", 0.8322, 0.1743, 0.9343], ["O", 0.5478, 0.673, 0.6893], ["Si", 0.6187, 0.9958, 0.7823], ["O", 0.642, 0.2891, 0.9632], ["Zn", 0.3134, 0.1658, 0.9032], ["O", 0.7184, 0.5463, 0.8255], ["O", 0.9499, 0.8523, 0.9257], ["O", 0.8689, 0.3929, 0.7831], ["O", 0.8682, 0.6625, 0.9647], ["O", 0.7808, 0.9427, 0.6749], ["Si", 0.1502, 0.1067, 0.7917], ["O", 0.044, 0.1881, 0.6756], ["Si", 0.914, 0.0672, 0.6558], ["O", 0.9142, 0.566, 0.6788], ["Si", 0.8227, 0.589, 0.8549], ["O", 0.2897, 0.1812, 0.8121], ["O", 0.6193, 0.3991, 0.7781], ["O", 0.3718, 0.1851, 0.6299], ["Si", 0.4363, 0.967, 0.8358], ["O", 0.5468, 0.8558, 0.7607], ["Zn", 0.0179, 0.2592, 0.7526], ["O", 0.1844, 0.3382, 0.9661], ["O", 0.1894, 0.524, 0.9111], ["Si", 0.1615, 0.36, 0.6702], ["Si", 0.1677, 0.4976, 0.8761], ["O", 0.3417, 0.6995, 0.6338], ["O", 0.8768, 0.1891, 0.7261], ["Si", 0.8872, 0.9438, 0.9435], ["Si", 0.9265, 0.4274, 0.6663], ["O", 0.0747, 0.6777, 0.9249], ["O", 0.8131, 0.7243, 0.6872], ["O", 0.205, 0.6482, 0.8604], ["O", 0.4685, 0.1623, 0.6935], ["O", 0.2388, 0.0832, 0.8669], ["O", 0.6615, 0.0867, 0.9298], ["O", 0.8919, 0.3301, 0.9179], ["O", 0.4888, 0.9818, 0.6317], ["O", 0.3088, 0.3271, 0.9171], ["O", 0.2814, 0.4503, 0.6955], ["O", 0.7314, 0.857, 0.9617], ["Si", 0.6186, 0.5265, 0.7978], ["Si", 0.5996, 0.7416, 0.7542], ["O", 0.7517, 0.8214, 0.8298], ["O", 0.0251, 0.4949, 0.9645], ["O", 0.6361, 0.3273, 0.6305], ["O", 0.4442, 0.6014, 0.7423], ["Zn", 0.2949, 0.4521, 0.7791], ["Si", 0.711, 0.3204, 0.7676], ["O", 0.6278, 0.1467, 0.7738], ["O", 0.467, 0.0069, 0.966], ["O", 0.365, 0.874, 0.6814]]}, "definitions": "The barrier for holes is the channel's valence edge less the insulator's, and that for electrons is the insulator's conduction edge less the channel's. By our own rule, the glass's valence edge passes over one filled level for every 20 anions, which in oxides usually puts it 0.2 to 0.7 eV under the highest, and with nitrogen can put it further. Its conduction edge passes over up to as many empty levels that are spread over fewer than ten atoms.", "run_times": ["r²SCAN and HSE06 on the channel's crystal (8 atoms): 8 s on 16 vCPUs (Intel Xeon).", "melt, quench and vibrations of the glass with PET-MAD, 6 runs (116 atoms): 1,247 to 2,965 s each on 4 vCPUs (AMD EPYC, Intel Xeon).", "r²SCAN relaxation of the glass in the DFT code, 6 runs (116 atoms): 167 to 259 s each on 16 vCPUs (AMD EPYC, Intel Xeon).", "levels of the glass in the DFT code, once with HSE06 and twice with dielectric-dependent PBE0, 6 runs (116 atoms): 216 to 389 s each on 16 vCPUs (AMD EPYC, Intel Xeon).", "melt and quench of the insulator on the channel with PET-MAD, 10 runs (290 atoms): 1,285 to 1,750 s each on 16 vCPUs (AMD EPYC).", "r²SCAN relaxation of the stack in the DFT code, 10 runs (386 atoms): 127 to 321 s each on 16 vCPUs (AMD EPYC, Intel Xeon)."]}